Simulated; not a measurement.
{"formula": "N2O3", "space_group": "P2_12_12_1", "property": "dielectric response", "method": {"name": "r²SCAN perturbation theory for the field, and r²SCAN+rVV10 finite displacements for the vibrations, at 0 K", "program": "dft", "known_error": "In our tests against measurements, in r²SCAN, electronic permittivities of main-group and closed-shell compounds were typically 4% too high (65 crystals), and static ones under 20 were 4% off (85, mostly measured at room temperature), but no tested crystal was molecular or hydrogen-bonded."}, "notes": ["In our tests on crystals that have gaps under 1.5 eV and no Pb or Bi, the electronic permittivity was up to 40% off.", "Any group that turns in the real crystal, and would add to the static permittivity, is held here in one orientation.", "The indices and the reflectance, at normal incidence, hold well below the gap and above the vibrations, and the polarisability is by Clausius and Mossotti's relation. A single permittivity is a mean over directions, and the single index and the reflectance follow from the mean electronic permittivity. The principal indices are listed lowest first, and the birefringence is their spread.", "Tensors have x along a and y in the plane of a and b, and a Born tensor is that of the atom at its site's listed position, with a row for each direction of the field. An element's sites are numbered in the structure's order.", "The listed frequencies are harmonic, at Γ and transverse, with each degenerate set given once. Stability away from Γ wasn't calculated.", "The static permittivity is for a cell that keeps its shape, so it leaves out any part from a piezoelectric strain."], "caution": "The crystal's structure or ground state is in some doubt; see the notes after the results.", "values": {"static_permittivity": 5.27, "electronic_permittivity": 3.0, "ionic_permittivity": 2.27, "refractive_index": 1.73, "principal_refractive_indices": [1.649, 1.759, 1.785], "birefringence": 0.135, "reflectance_below_the_gap": 0.072, "electronic_polarisability_Å3_per_formula_unit": 6.3, "static_permittivity_tensor": [[5.27, 0, 0], [0, 5.8, 0], [0, 0, 4.76]], "electronic_permittivity_tensor": [[3.19, 0, 0], [0, 3.09, 0], [0, 0, 2.72]], "born_charges_e": [{"site": "N1", "mean": 1.09, "tensor": [[0.96, 1.4, -1.7], [0.27, 1.56, -0.82], [-0.29, -0.26, 0.76]]}, {"site": "N2", "mean": 1.44, "tensor": [[1.07, 0.1, -0.56], [0.38, 1.11, 0.69], [-0.61, 0.69, 2.14]]}, {"site": "O1", "mean": -1.02, "tensor": [[-1.1, 0.1, 0.67], [0.23, -0.61, 0.05], [0.71, 0.14, -1.37]]}, {"site": "O2", "mean": -1.07, "tensor": [[-0.85, -0.44, -0.02], [-0.71, -1.21, -0.68], [-0.22, -0.65, -1.14]]}, {"site": "O3", "mean": -0.44, "tensor": [[-0.09, -1.3, 1.72], [-0.06, -0.85, 1.1], [0.09, 0.41, -0.38]]}], "infrared_active_frequencies_cm-1": [35, 49, 71, 71, 72, 75, 92, 93, 100, 112, 113, 114, 126, 139, 144, 169, 187, 193, 208, 217, 222, 271, 274, 279, 423, 431, 434, 632, 633, 633, 809, 810, 821, 1346, 1349, 1363, 1614, 1617, 1631, 1926, 1943, 1944], "permittivity_that_each_adds": [0.06, 0.04, 0.08, 0.01, 0.14, 0.29, 0.09, 0.01, 0.1, 0.59, 0.1, 0.03, 0.01, 0.01, 0.0, 0.01, 0.03, 0.04, 0.01, 0.0, 0.01, 0.12, 0.0, 0.22, 0.01, 0.01, 0.01, 0.0, 0.02, 0.0, 0.01, 0.01, 0.0, 0.0, 0.03, 0.02, 0.05, 0.0, 0.01, 0.01, 0.02, 0.04], "other_optical_frequencies_cm-1": [37, 65, 73, 87, 103, 130, 181, 207, 273, 428, 631, 815, 1352, 1596, 1951], "highest_polar_longitudinal_frequency_cm-1": 1979}, "structure": {"cell": {"a": 5.014, "b": 6.192, "c": 8.493}, "sites": [["N", "4a", 0.0824, 0.006, 0.3463], ["N", "4a", 0.0829, 0.8505, 0.877], ["O", "4a", 0.0236, 0.4066, 0.5022], ["O", "4a", 0.0052, 0.72, 0.7819], ["O", "4a", 0.0646, 0.8911, 0.4482]], "relaxed_in": "r²SCAN+rVV10", "starting_structure": "a calculated one from the Materials Project"}, "ground_state": {"method": "r²SCAN+rVV10", "program": "dft", "energy_above_hull_meV_per_atom": 168, "magnetic_order": "none"}, "notes_on_the_results": {"notes": ["Of the 2.27 that the ions add to the mean permittivity, 0.59 comes from the vibration at 112 cm⁻¹ (kinetic energy 59% N and 41% O), 0.29 from that at 75 cm⁻¹ (57% O and 43% N) and 0.22 from that at 279 cm⁻¹ (63% O and 37% N). The lowest vibration that adds 0.1 or more is at 72 cm⁻¹ (65% O and 35% N), and adds 0.14. The polar vibrations' mean frequency, weighted by what each adds and taken over inverse squares, is 104 cm⁻¹. That leaves out those under 49 cm⁻¹, which together add only 0.06.", "The lowest optical vibration's kinetic energy is 81% O and 19% N, and the highest one's 53% N and 47% O.", "The remaining notes are on the crystal's structure and ground state.", "Learned potentials relaxed some other structures of this formula and put them higher, and DFT didn't calculate them, so one may still be lower.", "In our tests on crystals of molecules, so narrow a gap in r²SCAN+rVV10 was typically 25 to 40% narrower than HSE06's, which may itself be too narrow."]}, "run_times": {"this_property": ["r²SCAN+rVV10 finite-difference Γ-point phonons with their ground state, 2 runs (20 atoms): 12 min (80 k-points) and 16 min (336 k-points) on 16 vCPUs.", "r²SCAN DFPT permittivity and Born charges with their ground state (20 atoms, 80 k-points, 320-point k-mesh for the field's response in a reduced basis): 2.9 min on 16 vCPUs (Intel Xeon).", "Together these used 8.2 vCPU-hours."]}}